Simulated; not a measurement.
{"formula": "VOF3", "space_group": "P2_1/c", "property": "point defect", "of": {"defect": "F on O's site"}, "method": {"name": "r²SCAN+rVV10 supercell at one k-point, searched from several starting structures in PBEsol, corrected for its size, and set against HSE06's band edges", "program": "VASP 6.6.1, with our DFT code for the band edges and the permittivity, and pydefect 0.10.1 for the correction", "known_error": "This sort of defect wasn't checked systematically, but donors' levels deeper than 0.1 eV were 0.4 eV from measured ones on average, and anion vacancies' 0.6 eV; formation energies were 0.5 eV off for Schottky and Frenkel pairs, nearly all in halides, and a like calculation of neutral oxygen vacancies was 0.8 eV off."}, "notes": ["Charges from +1 to −1 were calculated, in a supercell of 80 atoms whose images lie 10.7 Å apart. There, at one mean-value k-point, away from Γ, VASP relaxed ten defect structures with PBEsol, and then, with r²SCAN+rVV10, the best at each charge that the defect held. A relaxation stops, often at its first step in the second functional, once it is predicted to gain under 4 meV more in the first or 8 meV in the second, and that gain is counted. One that runs out of steps may have up to 50 meV left. The size correction (after Kumagai and Oba) uses a static permittivity of 3.7 to 6.4 by axis.", "Only the nearest neighbours are listed, so longer bonds may be left out.", "The remaining notes are on the crystal's structure and ground state.", "In our tests on thirteen oxides of pentavalent V, the gap in r²SCAN was from 13% narrower than the measured one to 30% wider, and more often wider."], "caution": "Some of these results are doubtful; see the notes after them.", "values": {"stable_charges": null, "transition_levels": null, "formation_energy_with_fermi_level_at_valence_band_top_eV": null, "formation_energy_with_fermi_level_in_mid_gap_eV": null}, "structure": {"cell": {"a": 5.483, "b": 4.991, "c": 9.255, "beta": 91.19}, "sites": [["V", "4e", 0.1746, 0.0836, 0.3758], ["O", "4e", 0.3029, 0.1664, 0.9406], ["F", "4e", 0.0478, 0.2066, 0.2102], ["F", "4e", 0.1537, 0.6365, 0.0458], ["F", "4e", 0.4105, 0.6105, 0.8146]], "relaxed_in": "r²SCAN+rVV10", "starting_structure": "a measured one from the Crystallography Open Database"}, "ground_state": {"method": "r²SCAN+rVV10", "program": "our DFT code", "energy_above_hull_meV_per_atom": 0, "magnetic_order": "none"}, "notes_on_the_results": {"notes": ["The band edges are HSE06's, by our DFT code, 5.4 eV apart. Aligned by the mean electrostatic potential, HSE06's valence-band top lies 0.89 eV below r²SCAN+rVV10's, and its conduction-band bottom 0.77 eV above r²SCAN+rVV10's, whose gap is 3.74 eV with the supercell's settings. Unless it is said below, a deep level stays put while those edges move, so its depth changes by that edge's shift.", "The defect's levels aren't settled, since at a charge of −1 a run didn't finish or didn't settle.", "The study goes on without counting those runs of the defect, so none of the numbers below is settled. That leaves no calculated state at a charge of −1, though one there may be stable. It may lie far lower, so any formation energy below may be far too high, and any charge beyond those that were calculated is a guess. As the Fermi level rises through the gap, the defect's charge goes from +1 to 0. (+1/0) lies 2.86 eV above the valence-band top and 2.54 eV below the conduction-band bottom. A missing state could only deepen the donor level.", "At a charge of +1, it has 1 V at 1.69 Å, where O had 1 V at 1.55 Å. At a charge of 0, with one unpaired electron and 85% of the atoms' spin on one V, it has 1 V at 1.75 Å, where O had 1 V at 1.55 Å.", "Formation energy, not settled: 0.00 eV with the Fermi level in mid-gap (−2.70 eV at the valence-band top and 0.16 eV at the conduction-band bottom), with chemical potentials, counted from the elements at 0 K, of −2.26 eV for F and −1.05 eV for O, in equilibrium with solid VF₄ and solid VOF₂ from our own calculations. By these energies the crystal can't form from F₂ and O₂ at 1000 K and 1 bar (−1.09 eV for F and −1.10 eV for O), so the growth that needs the least of those gases is taken, whether or not it is the best. Where the energy is below zero, the defect would form until it had moved the Fermi level.", "At a charge of 0 the defect can capture a hole from the valence-band top, which frees 2.86 eV. Its luminescence isn't settled, since its levels aren't, so these numbers are only for information. The atoms then move, by 1.9 amu^½ Å in mass-weighted distance, and give 0.80 eV to phonons, so the emission peaks at 2.06 eV. Of that relaxation, 0.28 eV is the correction for the cell's size, mostly for the ions' polarisation beyond it. The motion and its forces are only those within the cell. By the forces that set off that motion, the phonons' mean energy is 69 meV, and so the Huang–Rhys factor is 12. That makes the band 0.55 eV wide at half its height in the cold, and 0.59 eV at 300 K. The two states' parabolas cross 1.3 eV up, which is the classical barrier to capture without light. Any error in HSE06's gap passes into these energies.", "At a charge of −1 at least one starting structure didn't settle, or rearranged the whole cell, and is left out. At a charge of −1 the extra electrons spread widely from each of the search's usual starting structures that settled in PBEsol, whose conduction band lies too low. A DX centre isn't ruled out."]}, "run_times": {"this_property": ["Our DFT code, r²SCAN single point (20 atoms, 36 k-points): 10 s on 4 vCPUs (AMD EPYC).", "Our DFT code, r²SCAN single point (20 atoms, 150 k-points): 8 s on 16 vCPUs (AMD EPYC).", "Our DFT code, r²SCAN single point with band energies, 2 runs (20 atoms, 36 k-points): 7 s (bands at 46 k-points) and 9 s (bands at 93 k-points) on 16 vCPUs (AMD EPYC).", "Our DFT code, r²SCAN single point with band energies (20 atoms, 72 k-points, bands at 4 k-points): 16 s on 4 vCPUs (AMD EPYC).", "Our DFT code, HSE06 single point with band energies (20 atoms, 24 k-points, bands at 5 k-points): 71 s on 16 vCPUs (AMD EPYC).", "Our DFT code, r²SCAN DFPT Γ-point phonons, permittivity and Born charges with their ground state (20 atoms, 36 k-points, further k-points of its own for the field's response): 46 s on 16 vCPUs (AMD EPYC).", "pydefect, finite-size charge corrections, 11 runs: 2 to 3 s each on 4 vCPUs (AMD EPYC), summing to 28 s.", "Its runs, timed or not, include those on the perfect crystal, and any on an element, but not those behind its hull of competing phases."]}}